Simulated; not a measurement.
{"formula": "CaAsO2Cl", "space_group": "P2_1/m", "property": "band gap", "method": {"name": "HSE06, without phonons or spin–orbit coupling, but for the values that name the coupling", "program": "dft", "known_error": "In our tests on crystals other than halides to which it gave 4 to 6 eV, HSE06 missed 14 measured band gaps by 0.4 eV on average, nearly always too narrow, and 28 edges of absorption by as much, either way."}, "notes": ["HSE06's band edges were sought on its k-mesh, at points where the ground state's bands lie at or near their edges, and where its own levels pointed to a narrower gap. So a place that symmetry doesn't fix is usually taken from those bands, and is only rough.", "Coordinates of k are in the reciprocal axes of the conventional cell."], "values": {"band_gap_eV": 4.79, "gap_type": "indirect", "valence_top_at": "near k = (0.29, 0, 0.23)", "conduction_bottom_at": "near k = (0.51, 0.37, −0.49)", "least_direct_gap_eV": 5.42, "least_direct_gap_at": "near k = (0.33, 0.32, 0.25)", "band_gap_with_spin_orbit_eV": 4.79}, "structure": {"cell": {"a": 6.49, "b": 4.016, "c": 7.105, "beta": 104.74}, "sites": [["Ca", "2e", 0.1947, 0.25, 0.431], ["As", "2e", 0.1387, 0.25, 0.9121], ["O", "2e", 0.9533, 0.25, 0.0723], ["O", "2e", 0.9847, 0.25, 0.6688], ["Cl", "2e", 0.5702, 0.25, 0.3171]], "relaxed_in": "r²SCAN", "starting_structure": "a calculated one from the Open Quantum Materials Database"}, "ground_state": {"method": "r²SCAN", "program": "dft", "energy_above_hull_meV_per_atom": 33, "band_gap_eV": 3.97, "magnetic_order": "none"}, "notes_on_the_results": {"notes": ["Spin–orbit coupling doesn't change the gap in r²SCAN on this structure, and so is taken not to change HSE06's."]}, "run_times": {"this_property": ["HSE06 single point with band energies (10 atoms, 45 k-points, bands at 10 k-points): 26 s on 16 vCPUs (Intel Xeon).", "r²SCAN+SOC single point with band energies (10 atoms, 54 k-points, with a search for the band edges over many further k-points): 20 s on 16 vCPUs (Intel Xeon).", "Together these used 12 vCPU-minutes.", "Of these, the runs added for a study of the band edges with spin–orbit coupling (methods run: r²SCAN+SOC) used 5.3 vCPU-minutes.", "A calculation may also rest on runs that weren't added for it."]}}